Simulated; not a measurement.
{"formula": "C14H26N2O8", "space_group": "C2", "property": "electric field gradients and quadrupole couplings", "method": {"name": "r²SCAN+rVV10", "program": "dft", "known_error": "In our tests on 74 crystals, 83 quadrupole couplings of various elements lay typically 10% from the measured ones, and within 25% four times in five, though small ones can be far off."}, "notes": ["The gradients are for atoms at rest. Vzz is the tensor's principal value of largest size. A coupling is the size of eQVzz/h, for the isotope's tabulated quadrupole moment Q (Stone, IAEA, INDC(NDS)-0833, 2021). A site's number counts its element's sites in the structure's order.", "Our tests had no ²H, and no ¹⁴N in a molecule. Where water or a CH₃, NH₃ or NH₄ group turns, a measured coupling is an average, and can be far smaller.", "The remaining notes are on the crystal's structure and ground state.", "In a crystal of molecules, the gap in r²SCAN+rVV10 was typically 35 to 45% narrower than by G₀W₀ in our tests."], "values": {"sites": {"C1": {"Vzz_1e21_V_per_m2": 3.43, "asymmetry": 0.52}, "C2": {"Vzz_1e21_V_per_m2": 0.55, "asymmetry": 0.37}, "C3": {"Vzz_1e21_V_per_m2": 3.71, "asymmetry": 0.7}, "C4": {"Vzz_1e21_V_per_m2": 1.21, "asymmetry": 0.64}, "C5": {"Vzz_1e21_V_per_m2": 0.74, "asymmetry": 0.57}, "C6": {"Vzz_1e21_V_per_m2": 3.45, "asymmetry": 0.12}, "C7": {"Vzz_1e21_V_per_m2": 3.85, "asymmetry": 0.3}, "H1": {"Vzz_1e21_V_per_m2": 2.68, "asymmetry": 0.05, "isotope": "2H", "quadrupole_coupling_size_MHz": 0.185, "highest_NQR_line_MHz": 0.141}, "H2": {"Vzz_1e21_V_per_m2": 2.81, "asymmetry": 0.03, "isotope": "2H", "quadrupole_coupling_size_MHz": 0.194, "highest_NQR_line_MHz": 0.147}, "H3": {"Vzz_1e21_V_per_m2": 2.79, "asymmetry": 0.02, "isotope": "2H", "quadrupole_coupling_size_MHz": 0.193, "highest_NQR_line_MHz": 0.146}, "H4": {"Vzz_1e21_V_per_m2": 2.72, "asymmetry": 0.03, "isotope": "2H", "quadrupole_coupling_size_MHz": 0.188, "highest_NQR_line_MHz": 0.143}, "H5": {"Vzz_1e21_V_per_m2": 2.8, "asymmetry": 0.02, "isotope": "2H", "quadrupole_coupling_size_MHz": 0.194, "highest_NQR_line_MHz": 0.146}, "H6": {"Vzz_1e21_V_per_m2": 2.68, "asymmetry": 0.02, "isotope": "2H", "quadrupole_coupling_size_MHz": 0.185, "highest_NQR_line_MHz": 0.14}, "H7": {"Vzz_1e21_V_per_m2": 2.79, "asymmetry": 0.04, "isotope": "2H", "quadrupole_coupling_size_MHz": 0.193, "highest_NQR_line_MHz": 0.146}, "H8": {"Vzz_1e21_V_per_m2": 1.36, "asymmetry": 0.18, "isotope": "2H", "quadrupole_coupling_size_MHz": 0.094, "highest_NQR_line_MHz": 0.075}, "H9": {"Vzz_1e21_V_per_m2": 2.6, "asymmetry": 0.04, "isotope": "2H", "quadrupole_coupling_size_MHz": 0.18, "highest_NQR_line_MHz": 0.136}, "H10": {"Vzz_1e21_V_per_m2": 2.7, "asymmetry": 0.06, "isotope": "2H", "quadrupole_coupling_size_MHz": 0.187, "highest_NQR_line_MHz": 0.143}, "H11": {"Vzz_1e21_V_per_m2": 2.86, "asymmetry": 0.03, "isotope": "2H", "quadrupole_coupling_size_MHz": 0.198, "highest_NQR_line_MHz": 0.15}, "H12": {"Vzz_1e21_V_per_m2": 2.64, "asymmetry": 0.04, "isotope": "2H", "quadrupole_coupling_size_MHz": 0.182, "highest_NQR_line_MHz": 0.138}, "H13": {"Vzz_1e21_V_per_m2": 2.42, "asymmetry": 0.02, "isotope": "2H", "quadrupole_coupling_size_MHz": 0.167, "highest_NQR_line_MHz": 0.126}, "O1": {"Vzz_1e21_V_per_m2": -14.4, "asymmetry": 0.21, "isotope": "17O", "quadrupole_coupling_size_MHz": 8.94, "highest_NQR_line_MHz": 2.66}, "O2": {"Vzz_1e21_V_per_m2": 11.9, "asymmetry": 0.15, "isotope": "17O", "quadrupole_coupling_size_MHz": 7.39, "highest_NQR_line_MHz": 2.21}, "O3": {"Vzz_1e21_V_per_m2": -11.5, "asymmetry": 0.69, "isotope": "17O", "quadrupole_coupling_size_MHz": 7.13, "highest_NQR_line_MHz": 1.99}, "O4": {"Vzz_1e21_V_per_m2": -12.8, "asymmetry": 0.54, "isotope": "17O", "quadrupole_coupling_size_MHz": 7.94, "highest_NQR_line_MHz": 2.26}, "N": {"Vzz_1e21_V_per_m2": 2.49, "asymmetry": 0.3, "Vzz_axis": "towards a neighbouring C", "isotope": "14N", "quadrupole_coupling_size_MHz": 1.23, "highest_NQR_line_MHz": 1.01}}}, "structure": {"cell": {"a": 22.332, "b": 7.022, "c": 5.219, "beta": 90.4}, "sites": [["C", "4c", 0.0086, 0, 0.1227], ["C", "4c", 0.0726, 0.4644, 0.8535], ["C", "4c", 0.072, 0.0198, 0.2002], ["C", "4c", 0.1373, 0.531, 0.8275], ["C", "4c", 0.1454, 0.6452, 0.5823], ["C", "4c", 0.1818, 0.3641, 0.8514], ["C", "4c", 0.2425, 0.432, 0.9514], ["H", "4c", 0.0238, 1.0084, 0.7236], ["H", "4c", 0.0424, 0.5864, 0.8367], ["H", "4c", 0.0647, 0.3979, 1.0397], ["H", "4c", 0.0603, 0.3624, 0.7038], ["H", "4c", 0.1183, 0.7741, 0.5919], ["H", "4c", 0.1475, 0.624, 0.99], ["H", "4c", 0.1309, 0.5637, 0.4142], ["H", "4c", 0.1554, 0.9667, 0.1099], ["H", "4c", 0.1493, 0.2073, 0.5334], ["H", "4c", 0.1648, 0.2626, 0.9914], ["H", "4c", 0.1916, 0.6894, 0.5535], ["H", "4c", 0.2109, 0.3365, 0.4692], ["H", "4c", 0.2148, 0.1361, 0.6494], ["O", "4c", 0.0844, 0.0958, 0.4068], ["O", "4c", 0.1114, 0.9576, 0.0369], ["O", "4c", 0.2166, 0.9607, 0.2103], ["O", "4c", 0.2464, 0.4579, 0.1886], ["N", "4c", 0.1894, 0.2569, 0.608]], "relaxed_in": "r²SCAN+rVV10", "starting_structure": "a measured one from the Crystallography Open Database"}, "ground_state": {"method": "r²SCAN+rVV10", "program": "dft", "energy_above_hull_meV_per_atom": 109, "magnetic_order": "none"}, "notes_on_the_results": {"notes": ["By Löwdin's projections, N's p orbital along the axis of Vzz holds 1.27 electrons, and the two across it 1.42 each on average. These counts move charge from anions to cations, so they compare only between sites with like neighbours, and to about 0.03 electron. In our tests an imbalance of under 0.2 electron followed the gradient poorly.", "The remaining notes are on the crystal's structure and ground state.", "Its volume ends 6% smaller than in the measured structure from which it began. The calculation leaves out thermal and zero-point expansion."]}, "run_times": {"this_property": ["r²SCAN+rVV10 single point with electric field gradients (50 atoms, 96 k-points): 13 s on 16 vCPUs (AMD EPYC).", "r²SCAN+rVV10 single point (50 atoms, 96 k-points): 44 s on 16 vCPUs (Intel Xeon).", "Together these used 15 vCPU-minutes."]}}